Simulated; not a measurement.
{"formula": "FeSb4", "space_group": "C222_1", "property": "Bader charges", "method": {"name": "r²SCAN, with Bader's analysis of the density", "program": "our DFT code", "known_error": "In our tests on over 100 crystals, our DFT code's and VASP's mean charges of an element differed by 0.01 e in the median, and by about 0.3 e at most, in perchlorates, where our DFT code's match a calculation with all the electrons."}, "notes": ["A Bader charge is not an oxidation state: in a salt it's usually smaller, and in an alloy it also counts how the atoms share the space.", "Our own script averages the atoms' charges, and gives any maximum of the density on a bond between two like atoms of a non-metal or metalloid to those atoms.", "The values leave out spin–orbit coupling.", "The remaining notes are on the crystal's structure and ground state.", "r²SCAN puts the magnetic metals Cr, Fe and Co too low in energy beside many of their compounds, so one that has been made can seem unstable, most of all where that element is among its competing phases."], "caution": "The crystal's structure or ground state is in some doubt; see the notes after the results.", "structure": {"cell": {"a": 6.025, "b": 12.193, "c": 6.576}, "sites": [["Fe", "4b", 0, 0.1854, 0.25], ["Sb", "8c", 0.185, 0.1955, 0.6098], ["Sb", "8c", 0.2313, 0.4714, 0.7095]], "relaxed_in": "r²SCAN", "starting_structure": "a guess, made by putting other elements into another crystal's structure, and relaxing or resizing it with learned potentials"}, "values": {"mean_charges_e": {"Fe": -0.01, "Sb": 0.0}, "mean_basin_volumes_Å3": {"Fe": 13.7, "Sb": 26.8}}, "ground_state": {"method": "r²SCAN", "program": "our DFT code", "energy_above_hull_meV_per_atom": 116, "magnetic_order": "none"}, "notes_on_the_results": {"notes": ["The remaining notes are on the crystal's structure and ground state.", "In r²SCAN, a gap as narrow as this crystal's is often half the real one, or less."]}, "run_times": {"this_property": ["Our DFT code, r²SCAN single point with Bader charges (10 atoms, 144 k-points): 47 s on 4 vCPUs (AMD EPYC)."]}}